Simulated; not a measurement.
{"formula": "TiSnO3", "space_group": "I4/m", "property": "lattice thermal conductivity", "of": {"temperature_K": 300}, "method": {"name": "harmonic phonons by finite displacements in r²SCAN+rVV10", "program": "Our DFT code for the forces and phonopy 4.13 for the interpolation, with our own scripts for the force constants and sums", "known_error": "In our tests of r²SCAN, 11 of 136 crystals with a measured structure had an imaginary mode, and in 7 crystals whose lowest mode was at 20i to 73i cm⁻¹, VASP's lay within 9 cm⁻¹ of it."}, "notes": ["The values leave out spin–orbit coupling.", "The remaining notes are on the crystal's structure and ground state.", "The gap in r²SCAN+rVV10 is typically 20 to 30% too narrow, by our tests."], "caution": "Some of these results are doubtful; see the notes after them.", "structure": {"cell": {"a": 12.272, "c": 3.739}, "sites": [["Ti", "8h", 0.0366, 0.3563, 0], ["Sn", "8h", 0.3261, 0.3611, 0], ["O", "8h", 0.0541, 0.7581, 0], ["O", "8h", 0.1055, 0.5233, 0], ["O", "8h", 0.1697, 0.2898, 0]], "relaxed_in": "r²SCAN+rVV10", "starting_structure": "a guess, made by putting other elements into another crystal's structure, and relaxing or resizing it with learned potentials"}, "values": {"conductivity_W_per_m_K": null}, "ground_state": {"method": "r²SCAN+rVV10", "program": "our DFT code", "energy_above_hull_meV_per_atom": 55, "magnetic_order": "none"}, "notes_on_the_results": {"notes": ["No conductivity was calculated, since the Boltzmann equation needs every phonon to be real.", "There are imaginary modes at 3 of the 4 wavevectors that were calculated. The lowest calculated mode is 45i cm⁻¹ at Γ. It has 44% of its kinetic energy on Sn, 37% on O and 19% on Ti, and moves the atoms mostly along c. O moves furthest. So the crystal would distort at 0 K, unless zero-point motion prevents it. Heat can make such a structure stable, which harmonic phonons can't show.", "The remaining notes are on the crystal's structure and ground state.", "Another structure of this formula, one from the Materials Project in space group R-3, lies 28 meV per atom below the crystal."]}, "run_times": {"this_property": ["Our DFT code, r²SCAN+rVV10 single point (20 atoms, 96 k-points): 18 s on 4 vCPUs (AMD EPYC).", "Our DFT code, r²SCAN+rVV10 single point, 80 runs: from 14 s (20 atoms, 96 k-points) to 39 s (40 atoms, 48 k-points) on 16 vCPUs, summing to 38 min.", "Our DFT code, r²SCAN DFPT permittivity and Born charges with their ground state (20 atoms, 81 k-points, further k-points of its own for the field's response): 31 s on 16 vCPUs (AMD EPYC).", "phonopy, phonon spectrum and thermal properties from given force constants (20 atoms): 10 s on 4 vCPUs (AMD EPYC).", "phonopy, phonon density of states from given force constants (20 atoms): 5 s on 4 vCPUs (AMD EPYC).", "Together these used 10 vCPU-hours."]}}